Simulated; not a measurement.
{"formula": "Sr3ScP3", "space_group": "P2_1/c", "property": "point defect", "of": {"defect": "Sr vacancy", "site": ["Sr", "4e", 0.3125, 0.7356, 0.79]}, "method": {"name": "r²SCAN+rVV10 supercell at one k-point, searched from several starting structures in PBEsol, corrected for its size, and set against HSE06's band edges", "program": "VASP 6.6.1, with our DFT code for the band edges and the permittivity, and pydefect 0.10.1 for the correction", "known_error": "This sort of defect wasn't checked systematically, but donors' levels deeper than 0.1 eV were 0.4 eV from measured ones on average, and anion vacancies' 0.6 eV, and localised holes were up to 0.8 eV too deep; formation energies were 0.5 eV off for Schottky and Frenkel pairs, nearly all in halides, and a like calculation of neutral oxygen vacancies was 0.8 eV off."}, "notes": ["Charges from +4 to −2 were calculated, in a supercell of 56 atoms whose images lie 11.6 Å apart. There, at one mean-value k-point, away from Γ, VASP relaxed 32 defect structures with PBEsol, and then, with r²SCAN+rVV10, the best at each charge that the defect held. A relaxation stops, often at its first step in the second functional, once it is predicted to gain under 4 meV more in the first or 8 meV in the second, and that gain is counted. One that runs out of steps may have up to 50 meV left. The size correction (after Kumagai and Oba) uses a static permittivity of 13.9 to 14.9 by axis. Of three sites it is on the one that is lowest at a charge of −2, by 0.29 and 0.55 eV in PBEsol. Its other charges were started only there, and on another site its levels may differ.", "Only the nearest neighbours are listed, so longer bonds may be left out.", "The remaining notes are on the crystal's structure and ground state.", "The gap in r²SCAN+rVV10 is typically 20 to 30% too narrow, by our tests."], "caution": "Some of these results are doubtful; see the notes after them.", "structure": {"cell": {"a": 8.717, "b": 7.664, "c": 12.157, "beta": 96.72}, "sites": [["Sr", "4e", 0.0901, 0.1666, 0.1269], ["Sr", "4e", 0.3125, 0.7356, 0.79], ["Sr", "4e", 0.4008, 0.2336, 0.9201], ["Sc", "4e", 0.1716, 0.5882, 0.0486], ["P", "4e", 0.0842, 0.0584, 0.3644], ["P", "4e", 0.2584, 0.6068, 0.5131], ["P", "4e", 0.3805, 0.0766, 0.6636]], "relaxed_in": "r²SCAN+rVV10", "starting_structure": "a calculated one from the Alexandria database"}, "values": {"host_band_gap_eV": 2.35, "stable_charges": [3, 2, -1, -2], "further_charges_may_be_stable": true, "transition_levels": [{"charges": "+3/+2", "above_valence_band_eV": 0.34, "below_conduction_band_eV": 2.01}, {"charges": "+2/-1", "above_valence_band_eV": 0.69, "below_conduction_band_eV": 1.66}, {"charges": "-1/-2", "above_valence_band_eV": 0.73, "below_conduction_band_eV": 1.61, "kind": "hole localised at the defect"}], "formation_energy_with_fermi_level_at_valence_band_top_eV": {"+3": 1.93, "+2": 2.27, "+1": 3.46, "0": 4.23, "-1": 4.34, "-2": 5.07}, "formation_energy_with_fermi_level_in_mid_gap_eV": 2.72, "growth_for_these_energies": {"favours_the_defect": "most", "chemical_potentials_from_elements_at_0_K_eV": {"Sr": -0.99}, "in_equilibrium_with": ["the phases into which the crystal would decompose, in its place", "solid Sr₃P₂ from the Materials Project", "solid Sr₅P₄ (structure by analogy)"]}, "opposite_growth": {"chemical_potentials_from_elements_at_0_K_eV": {"Sr": -0.41}, "in_equilibrium_with": ["the phases into which the crystal would decompose, in its place", "solid Sr₃P₂ from the Materials Project", "solid Sr₅P₃ (structure by analogy)"], "adds_to_formation_energy_eV": 0.58}, "unpaired_electrons": {"+3": 1, "+2": 0, "-1": 1, "-2": 0}, "capture_of_a_carrier": {"charge_before": -1, "captures": "electron", "zero_phonon_line_eV": 1.61, "relaxation_energy_eV": 0.4, "mean_phonon_energy_meV": 26, "huang_rhys_factor": 15.5, "classical_barrier_to_nonradiative_capture_eV": 0.93, "emission_peak_if_radiative_eV": 1.22, "emission_width_at_300_K_eV": 0.35}}, "ground_state": {"method": "r²SCAN+rVV10", "program": "our DFT code", "energy_above_hull_meV_per_atom": 33, "magnetic_order": "none"}, "notes_on_the_results": {"notes": ["Aligned by the mean electrostatic potential, HSE06's valence-band top lies 0.25 eV below r²SCAN+rVV10's, and its conduction-band bottom 0.22 eV above r²SCAN+rVV10's, whose gap is 1.89 eV with the supercell's settings. Unless it is said below, a deep level stays put while those edges move, so its depth changes by that edge's shift.", "The level (+2/−1) takes more than one electron at once (negative U), and there the charge +1 lies 0.50 eV higher and 0 lies 0.58 eV higher. At the level (−1/−2) the hole is localised on a single P (one with 1 Sc and 5 Sr neighbours). Its energy is taken from the orbital that it empties, in the distorted cell with that orbital filled, since r²SCAN would spread it out, and moves with the valence-band top from r²SCAN to HSE06.", "At a charge of −2, its 5 nearest P (at first 2.93 to 3.49 Å away) move by 0.1 to 0.3 Å outwards, and its nearest Sc (at first 3.33 Å away) moves about 0.2 Å inwards. At a charge of +2, one P atom nearby moves 2.6 Å, into the empty site, and then has 2 P at 2.24 to 2.27 Å. At a charge of +3, with one unpaired electron and 43% of the atoms' spin on one P, one P atom nearby moves 2.7 Å, into the empty site, and then has 2 P at 2.17 to 2.20 Å. At a charge of −1 the defect has the localised hole. 51% of its orbital is on one P, with 15% on one Sc and 8% on another P nearby. The first P's bond to Sc, of 2.48 Å, lengthens by 0.05 Å, and its 5 bonds to Sr, of 3.07 to 3.34 Å, lengthen by between 0.01 and 0.30 Å.", "At a charge of 0 it or the atoms near it can rearrange, but the best such structure that was found misses being stable by 0.58 eV where it comes nearest: one P atom nearby moves 1.3 Å towards the site, and then has 1 P at 2.34 Å and 1 Sc at 2.62 Å, while one other P atom moves 1.1 Å towards the site.", "These energies put the crystal 13 meV per atom above its competing phases of other formulas, which is within the functional's error, so it is taken as level with them, which narrows the chemical potentials' range or fixes them.", "At a charge of −1 the defect can capture an electron from the conduction-band bottom, which frees 1.61 eV. The atoms then move, by 4.1 amu^½ Å in mass-weighted distance, and give 0.40 eV to phonons, so the emission peaks at 1.22 eV. Of that relaxation, 0.13 eV is the correction for the cell's size, mostly for the ions' polarisation beyond it. The motion and its forces are only those within the cell. By the forces that set off that motion, the phonons' mean energy is 26 meV, and so the Huang–Rhys factor is 16. That makes the band 0.24 eV wide at half its height in the cold, and 0.35 eV at 300 K. The two states' parabolas cross 0.93 eV up, which is the classical barrier to capture without light. Any error in HSE06's gap passes into these energies. Stiff modes rule the phonons' mean energy, so the Huang–Rhys factor is a lower bound. In our tests in GaN, this method's emission peaks were 0.15 to 0.9 eV too low.", "At a charge of +2 at least one starting structure didn't settle, or rearranged the whole cell, and is left out. At a charge of 0 or above, the vacancy's holes can bond the anions around it in many ways. So further starting structures brought those anions together, or moved one towards the empty site. The most promising new structures, if any, were also relaxed in r²SCAN+rVV10, and count where it finds them clearly lower. A still lower one isn't ruled out.", "With the Fermi level at the valence-band top, Sc on Sr's site and a distant vacancy of Sc together cost 2.2 eV less, so there this vacancy may turn into such a pair.", "The remaining notes are on the crystal's structure and ground state.", "The crystal lies 33 meV per atom above another structure of this formula, one built by analogy with a form of Sr₃InP₃, in space group Pnma."]}, "run_times": {"this_property": ["Our DFT code, r²SCAN single point (28 atoms, 18 k-points): 25 s on 4 vCPUs (Intel Xeon).", "Our DFT code, r²SCAN single point (28 atoms, 48 k-points): 15 s on 16 vCPUs (AMD EPYC).", "Our DFT code, r²SCAN single point with band energies, 4 runs (28 atoms): from 14 s (18 k-points, bands at 24 k-points) to 28 s (18 k-points, bands at 58 k-points) on 16 vCPUs, summing to 77 s.", "Our DFT code, HSE06 single point with band energies (28 atoms, 12 k-points, bands at 3 k-points): 4.4 min on 32 vCPUs (Intel Xeon).", "Our DFT code, r²SCAN DFPT Γ-point phonons, permittivity and Born charges with their ground state (28 atoms, 18 k-points, further k-points of its own for the field's response): 5.0 min on 16 vCPUs (Intel Xeon).", "pydefect, finite-size charge corrections, 38 runs: 2 to 8 s each on 4 vCPUs, summing to 1.8 min.", "Its runs, timed or not, include those on the perfect crystal, and any on an element, but not those behind its hull of competing phases."]}}